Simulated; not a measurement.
{"formula": "CuSiO3", "space_group": "R-3", "property": "orbital make-up of the electronic states", "method": {"name": "r²SCAN, with Löwdin's projections of the states", "program": "our DFT code", "known_error": "In our tests on 61 crystals, our DFT code and VASP agreed within 0.05 eV on a centre and 1 point on a share nine times in ten, but another choice of orbitals often changes a share by 10 to 60% of itself, and typically moves a centre by 0.1 eV, or by 0.3 for an early metal's d and 0.7 for a metal's p."}, "notes": ["Our DFT code projects the states on free atoms' orbitals, made orthogonal by Löwdin's method, and our own script averages over energy, so counts and shares are approximate.", "A shell's centre is the mean energy of the middle 80% of its filled states, over all its element's atoms, and its marks are the means around their 10% and 90% points. Its count includes its share of the bonds, so a formally empty shell has one too.", "What a shell has below the lowest energy that is counted, as in the 2s bands of N, O and F, is left out, so its count can be short.", "Energies are from the valence-band top, and states are counted down to −12 eV. A shell may have gaps between its marks, so its centre is a mean and needn't be a level. Weight in a distant band can pull a mark far out, and the centre too.", "The shares of the highest filled and the lowest empty state are means over any states that are degenerate with them. Those within 0.3 eV can differ, since a flatter band nearby can outweigh that state.", "The rest of the states lies in shells that aren't named, such as most elements' outer s, or in no orbital, as between the atoms. Most metals' empty p shells aren't projected on, so their neighbours' counts and shares take in part of that weight.", "The remaining notes are on the crystal's structure and ground state.", "r²SCAN can choose the wrong magnetic order, or give one to a crystal that really has none."], "caution": "The crystal's structure or ground state is in some doubt; see the notes after the results.", "values": {"filled_shells": {"Cu 3d": {"electrons_per_atom": 9.2, "centre_eV": -2.0, "lower_mark_eV": -4.7, "upper_mark_eV": -0.7}, "Si 3p": {"electrons_per_atom": 0.9, "centre_eV": -5.3, "lower_mark_eV": -7.2, "upper_mark_eV": -2.3}, "O 2p": {"electrons_per_atom": 5.2, "centre_eV": -3.72, "lower_mark_eV": -6.9, "upper_mark_eV": -1.0}}, "shares_within_0.3_eV_of_the_valence_band_top_percent": {"O 2p": 50, "Cu 3d": 43, "Si 3p": 1, "the rest": 6}, "shares_within_0.3_eV_of_the_conduction_band_bottom_percent": {"Cu 3d": 63, "O 2p": 30, "Si 3p": 1, "the rest": 6}, "shares_of_the_highest_filled_state_percent": {"O 2p": 52, "Cu 3d": 43, "the rest": 4}, "shares_of_the_lowest_empty_state_percent": {"Cu 3d": 65, "O 2p": 27, "Si 3p": 2, "the rest": 7}}, "structure": {"cell": {"a": 14.459, "c": 7.736}, "sites": [["Cu", "18f", 0.0101, 0.4089, 0.4448], ["Si", "18f", 0.0423, 0.825, 0.5373], ["O", "18f", 0.0166, 0.7173, 0.4304], ["O", "18f", 0.0574, 0.5544, 0.3751], ["O", "18f", 0.0707, 0.1817, 0.4154]], "relaxed_in": "r²SCAN", "starting_structure": "a measured one from the Crystallography Open Database"}, "ground_state": {"method": "r²SCAN", "program": "our DFT code", "energy_above_hull_meV_per_atom": 50, "magnetic_order": "antiferromagnetic"}, "notes_on_the_results": {"notes": ["The remaining notes are on the crystal's structure and ground state.", "Without a U, the gap in r²SCAN of a compound with moments on an open d shell can be several times too narrow."]}, "run_times": {"this_property": ["Our DFT code, r²SCAN single point with density of states (60 atoms, 3×3×3 k-mesh, 6×6×6 k-mesh for the density of states, spin-polarised): 2.2 min on 16 vCPUs (AMD EPYC)."]}}